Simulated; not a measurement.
{"step": "cyclo[C(CH3)(SiI3)CHCHCHCH]* → cyclo[C(CH3)(SiI2)CHCHCHCH]* + I*", "face": "HfSi(210)", "about": "Part of a network of reactions for the thermal atomic layer deposition of HfSi on itself. The slab was cut from the crystal at rev-vdW-DF2's lattice (a = 6.878, b = 3.778, c = 5.234 Å), and is 6.0 Å thick, with its lowest 42% of atoms held and Si outermost. In rev-vdW-DF2 it had the lowest surface energy of 39 endings of 9 low-index faces that aren't polar, each in its smallest cell, at chemical potentials midway between those of the film's equilibria with its two neighbouring solids. In rev-vdW-DF2's tests of this slab with Cl, CO and an adatom, a finer k-mesh than the energies' moved an energy of adsorption by up to 0.004 eV (0.2%), a wider cell (where the site was the same) by 0.009 eV (0.5%), and more held layers by 0.07 eV (4.1%), where the percentages are of those energies' mean size.", "method": "Plane-wave PAW DFT in our DFT code. rev-vdW-DF2 made the structures and vibrations, from starts that learned potentials proposed, and r²SCAN+rVV10, optB88-vdW and RPBE are single points on those structures. optB88-vdW is close kin to rev-vdW-DF2, so their agreement shows little, and RPBE has no dispersion, so it binds large fragments too weakly. A star marks what is adsorbed. Each fragment is alone in its cell on a clean face, where a film that grows is crowded and rough. Energies are electronic, with no zero-point energy unless they say so. The slab is Hf48Si48, with its lowest 40 atoms held, in a cell of 2.14 nm² by 25 Å, with a dipole correction. Its k-mesh is 2×2 shifted for structures and 2×2 shifted for energies, which are extrapolated from a Gaussian smearing of 0.2 eV. Each energy had a search for lower electronic states. rev-vdW-DF2's also tested for a magnet, and the other methods have spin only where it found one. Wavenumbers are with the slab held still, so by the reduced mass the stretch of a bond to one of its atoms is too low, by up to about half where that atom is much the lighter. Reactants and products are each at their lowest found, and apart, from runs that aren't among those timed here. For a metal complex that any cycle doses, a whole silane, H2, O2, O3 and N2O, that is only among the forms in which it lands from the gas. Free molecules and solids were relaxed in rev-vdW-DF2 too, in cells and meshes of their own, and each method has one cutoff for them and the slab. Atoms count as bonded within 1.22 times the sum of their covalent radii plus 0.1 Å, and hollows of different stacking aren't told apart.", "search": "The learned potential PET-MAD began 18 scans and 40 guesses with the bonds half made, and refined the lowest, which it also tried at 24 other places. Another learned potential climbed from 32 copies of the lowest tops. DFT tried 5 of the lowest paths, and a lower one may exist. Moves between sites and conformers are taken to be faster than the step. One calculator jumped between all these structures, which is the likely cause of any warning on its trajectory's energy.", "known_errors": ["Against 15 barriers of small molecules on Ru, Rh, Ir and NiAl, derived from measurements (three are those of functionals that match molecular beams, one of them RPBE), the mean absolute error was 0.41 eV (46% of the mean size) in rev-vdW-DF2, 0.50 (55%) in r²SCAN+rVV10, 0.35 (39%) in optB88-vdW and 0.16 (18%) in RPBE. On average rev-vdW-DF2 put the 7 from the gas 0.56 eV (77%) too low, the 5 splittings on the surface 0.29 eV (31%) too low and the 3 recombinations 0.28 eV (22%) too high. In rev-vdW-DF2, 29 differences between them of over 0.2 eV (0.87 on average) were 58% off, and 86% had the right sign. So rev-vdW-DF2 missed our pass mark (0.2 eV and 25%, with differences under 50% off and 85% right in sign). RPBE met it. Trends between faces are barely tested. No measured case had a halogen, a precursor or a large ligand, or was on Mo or a silicide.", "A random 162 steps were searched again on PET-MAD alone, about three times as hard and from another seed. In rev-vdW-DF2 its top was over 0.1 eV lower (about 14% of a typical barrier) in 24, and that much higher in 11. Only 10 of the lower ones were converged saddles that lead to the products, and those were at most 0.5 eV lower.", "As a test of the program alone, VASP made r²SCAN+rVV10 single points on the same structures for 1099 steps of smaller fragments without spin. Its barriers differed from our DFT code's by a mean 0.004 eV (0.6% of their mean size), and by at most 0.03."], "outcome": "The top is a saddle that was converged on DFT's forces, with a negative curvature along its mode. DFT relaxations from its two sides gave the structures before and after it. Those could stop at 0.05 eV/Å, so either may be a shelf and no true minimum.", "top_above_the_reactants_eV": {"rev-vdW-DF2": 0.02, "r²SCAN+rVV10": 0.0, "optB88-vdW": -0.02, "RPBE": -0.04, "range": "0.06 eV, of values near zero (0.04 eV without RPBE)"}, "top_above_the_free_molecule_eV": {"rev-vdW-DF2": -2.49, "r²SCAN+rVV10": -2.42, "optB88-vdW": -2.49, "RPBE": -0.12, "range": "2.37 eV, 126% of their mean size (0.07 eV without RPBE)", "signs": "agree"}, "reaction_energy_eV": {"rev-vdW-DF2": -1.6, "r²SCAN+rVV10": -1.68, "optB88-vdW": -1.64, "RPBE": -1.63, "range": "0.08 eV, 5% of their mean size (0.08 eV without RPBE)", "signs": "agree"}, "rates": {"about": "By transition-state theory, at kT/h over the highest in free energy of the top and the two sides, with no tunnelling, diffusion or count of equivalent paths. Where two fragments meet, a constant is per site, and is to be multiplied by both coverages. The adsorbate's atoms vibrate harmonically on a rigid slab, with imaginary modes and those under 50 cm⁻¹ raised to that, which understates the entropy of what is loosely bound.", "°C": [200, 300, 400], "forward": {"rev-vdW-DF2_zero_point_change_to_the_top_eV": 0.0, "rev-vdW-DF2_prefactor_over_the_top_at_300_°C_per_s": "1.7e+12", "log10_rate_constant_per_s": {"rev-vdW-DF2": [12.0, 12.0, 12.1], "r²SCAN+rVV10": [12.3, 12.3, 12.3], "optB88-vdW": [12.5, 12.4, 12.4], "RPBE": [12.6, 12.6, 12.5], "range": [0.6, 0.6, 0.4], "range_without_RPBE": [0.5, 0.4, 0.3]}}, "backward": {"rev-vdW-DF2_zero_point_change_to_the_top_eV": 0.03, "rev-vdW-DF2_prefactor_over_the_top_at_300_°C_per_s": "2.5e+12", "log10_rate_constant_per_s": {"rev-vdW-DF2": [-5.2, -2.1, 0.0], "r²SCAN+rVV10": [-5.8, -2.6, -0.4], "optB88-vdW": [-5.2, -2.1, 0.1], "RPBE": [-4.9, -1.9, 0.3], "range": [0.9, 0.7, 0.7], "range_without_RPBE": [0.6, 0.5, 0.5]}}, "from_the_gas": {"about": "Of an ideal gas that is trapped at every collision, and then either leaves or takes this step, on 15 sites a nm².", "collisions_per_site_and_s_at_10_Pa": [3700.0, 3300.0, 3100.0], "log10_chance_per_collision": {"rev-vdW-DF2": [0.0, 0.0, 0.0], "r²SCAN+rVV10": [0.0, 0.0, 0.0], "optB88-vdW": [0.0, 0.0, 0.0], "RPBE": [-5.7, -5.8, -5.8], "range": [5.7, 5.8, 5.8], "range_without_RPBE": [0.0, 0.0, 0.0]}}}, "in_rev-vdW-DF2": {"apart": {"cyclo[C(CH3)(SiI3)CHCHCHCH]*": "Si to 1 Hf and 1 Si; I to 2 Hf (×2); C to 1 Hf", "cyclo[C(CH3)(SiI2)CHCHCHCH]*": "Si to 1 Hf and 1 Si; I to 1 Hf (×2); C to 1 Hf (×2); C to 2 Hf; C to 1 Si", "I*": "I to 1 Hf"}, "along_the_path": {"before": {"eV_against_the_top_on_the_structures_mesh": -0.02, "parting_Si6–I7_Å": 3.04, "bonded": "Si to 1 Hf and 1 Si; I to 2 Hf (×2); C to 1 Hf"}, "top": {"eV_against_the_top_on_the_structures_mesh": 0.0, "parting_Si6–I7_Å": 3.48, "bonded": "Si to 1 Hf and 1 Si; I to 2 Hf; I to 1 Hf; C to 1 Hf (×2)"}, "after": {"eV_against_the_top_on_the_structures_mesh": -0.01, "parting_Si6–I7_Å": 4.0, "bonded": "Si to 1 Hf and 1 Si; I to 2 Hf; I to 1 Hf; C to 1 Hf (×2)"}}, "at_the_top": {"bonds_to_the_slab_Å": {"Si6–Si(s)": [2.73], "Si6–Hf(s)": [2.8], "I7–Hf(s)": [2.94, 3.16], "I8–Hf(s)": [3.13], "C14–Hf(s)": [2.64], "C16–Hf(s)": [2.86]}, "own_bonds_Å": {"C1–C5": 1.56, "C5–Si6": 2.01, "Si6–I8": 2.65, "Si6–I9": 2.59, "C5–C10": 1.51, "C10–C12": 1.37, "C12–C14": 1.45, "C5–C16": 1.52, "C14–C16": 1.38}, "bader_charge_e": -1.21, "bader_charges_e": {"C1": 0.03, "C5": -0.53, "Si6": 0.92, "I7": -0.5, "I8": -0.44, "I9": -0.45, "C10": -0.09, "C12": -0.1, "C14": -0.18, "C16": -0.13}, "work_function_eV": {"clean": 4.4, "with_it": 4.52}, "d_band_centre_of_the_bonded_atoms_when_clean_eV": 1.41, "largest_move_of_a_slab_atom_Å": 0.22, "wavenumbers_cm-1": "5i 36 36 48 50 53 69 85 91 111 117 120 150 195 224 259 285 313 327 350 373 535 562 704 717 777 785 834 855 859 934 943 997 1039 1045 1095 1130 1233 1329 1353 1400 1430 1433 1469 2940 3012 3035 3060 3102 3108 3136", "structure_Å": "C1 0.00 0.00 4.35; H2 0.98 0.29 4.74; H3 -0.24 -1.01 4.70; H4 -0.75 0.71 4.73; C5 0.01 0.01 2.78; Si6 0.36 1.88 2.15; I7 3.81 1.41 1.99; I8 -2.14 2.75 2.22; I9 1.18 3.27 4.17; C10 0.99 -1.06 2.35; H11 2.06 -0.99 2.52; C12 0.30 -2.21 2.05; H13 0.75 -3.20 1.94; C14 -1.12 -1.95 2.09; H15 -1.91 -2.71 2.06; C16 -1.31 -0.61 2.37; H17 -2.27 -0.14 2.59; Hf(s) 0.51 3.21 -0.31; Si(s) -0.30 0.62 -0.18; Hf(s) 3.85 2.88 -0.80; Hf(s) 4.28 -0.35 -0.31; Hf(s) -2.55 2.03 -0.81; Hf(s) -2.04 -1.33 -0.30"}}, "notes": ["Whatever has over nine atoms other than H is in a wider cell than the rest. Each energy is taken against its own cell's clean slab.", "In RPBE the top lies below the reactants or the products, so the barrier is only the rise to the higher of those."], "doubts": ["Some of these results are doubtful; see the notes after them."], "notes_on_the_results": {"doubts": ["On PET-MAD the molecule broke as it landed in 24 of 112 tries, so it probably also has a faster way to split than this one."]}, "run_times": ["a search for a fragment's poses with the learned potential PET-MAD (113 atoms): 1,982 s on 16 vCPUs (AMD EPYC).", "a search for a step's saddles with the learned potential PET-MAD (113 atoms): 668 s on 16 vCPUs (AMD EPYC).", "rev-vdW-DF2 search for a saddle and its ends in our DFT code, with the learned potential PET-MAD choosing the steps, 2 runs (113 atoms): 787 to 5,590 s each on 16 vCPUs (AMD EPYC, Intel Xeon).", "rev-vdW-DF2 relaxation of a slab in our DFT code (96 atoms): 89 s on 16 vCPUs (AMD EPYC).", "rev-vdW-DF2 single point on a slab in our DFT code, with a search for lower electronic states, 3 runs (96 to 113 atoms): 130 to 608 s each on 16 vCPUs (AMD EPYC, Intel Xeon).", "r²SCAN+rVV10 single point on a slab in our DFT code, with a search for lower electronic states, 2 runs (96 to 113 atoms): 327 to 476 s each on 16 vCPUs (AMD EPYC, Intel Xeon).", "optB88-vdW single point on a slab in our DFT code, with a search for lower electronic states, 2 runs (96 to 113 atoms): 135 to 138 s each on 16 vCPUs (AMD EPYC, Intel Xeon).", "RPBE single point on a slab in our DFT code, with a search for lower electronic states, 2 runs (96 to 113 atoms): 66 to 289 s each on 16 vCPUs (AMD EPYC, Intel Xeon).", "searches for saddles and their ends with a learned potential, and not DFT (113 atoms): 12 s on one shared H100.", "rev-vdW-DF2 force constants of an adsorbate by finite differences in our DFT code, 3 runs (113 atoms): 1,346 to 1,950 s each on 16 vCPUs (AMD EPYC, Intel Xeon)."]}